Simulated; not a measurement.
{"formula": "Zr3Ir2CuAl3", "space_group": "P-62m", "property": "Mössbauer parameters", "of": {"nucleus": "193Ir"}, "method": {"name": "r²SCAN", "program": "dft", "known_error": "These runs use's own PAW data, which differ from the ground state's."}, "notes": ["Spin–orbit coupling is left out, which can move the gradients at and beside Ir. In our tests it moved some heavy elements' by next to nothing, and Bi's in Bi₂Se₃ by over half."], "structure": {"cell": {"a": 7.158, "c": 3.465}, "sites": [["Zr", "3f", 0.4053, 0, 0], ["Ir", "2d", "1/3", "2/3", 0.5], ["Cu", "1a", 0, 0, 0], ["Al", "3g", 0.7466, 0, 0.5]], "relaxed_in": "r²SCAN", "starting_structure": "a calculated one from the Open Quantum Materials Database"}, "values": {"sites": {"Ir": {"isomer_shift_mm_per_s": 1.73, "quadrupole_splitting_mm_per_s": 6.83, "Vzz_1e21_V_per_m2": 44.3, "asymmetry": 0, "Vzz_axis": "along c"}}}, "ground_state": {"method": "r²SCAN", "program": "dft", "energy_above_hull_meV_per_atom": 43, "magnetic_order": "none"}, "notes_on_the_results": {"notes": ["The parameters are for atoms at rest. Velocities are for the γ ray of 73 keV. The splitting has the sign of eQVzz, for the ground level's tabulated quadrupole moment Q of +751 mb (Stone, IAEA, INDC(NDS)-0833, 2021).", "By Löwdin's projections in the DFT code, Ir's d orbitals hold 8.04 electrons, and dxy + dx²−y² − (dxz + dyz)/2 − dz² is +0.03, with z along the axis of Vzz. These counts move charge from anions to cations, so they compare only between sites with like neighbours, and to about 0.03 electron. A positive imbalance makes Vzz more positive, but uneven p orbitals, which aren't counted, often outweigh it.", "The isomer shift is against Ir metal, from the density at the nucleus by a straight line that is fitted to the measured shifts of 7 sites. So few sites make the known error itself unsure, and five of them are complex ions, which we calculated in salts of our own choice."]}, "run_times": {"this_property": ["r²SCAN single point with electric field gradients (9 atoms, 3,456 k-points): 88 s on 4 vCPUs (Intel Xeon).", "r²SCAN single point with electric field gradients on a coarser k-mesh as a check (9 atoms, 1,458 k-points): 87 s on 4 vCPUs (Intel Xeon).", "r²SCAN single point (9 atoms, 686 k-points): 27 s on 4 vCPUs (AMD EPYC).", "Together these used 13 vCPU-minutes."]}}